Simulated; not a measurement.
{"material": "amorphous SiO₂/largely crystalline HfO₂ with an oxide layer of 75% Zr and 25% Hg", "family": "dipole layers between amorphous silica and largely crystalline hafnia", "design": {"dopant": "Zr", "codopant": "Hg", "share": 25}, "added_cations_1e14_per_cm2": {"Hg": 1.81, "Zr": 5.44}, "method": "Learned potentials made this structure. NEP89 quenched the two films, and PET-MAD relaxed them, and then, with every mass set to 25 u, melted the middle of the stack at 5000 K, held it at 3200 K for 4.5 ps, cooled it to 1400 K in 9 ps and then to 100 K, and relaxed it. r²SCAN at 500 eV (PAW, Γ point, dipole correction) then relaxed it for up to 12 steps, towards 0.12 eV/Å. Atoms tagged 0 stayed where the potentials put them, and those tagged 2 moved as one body. The undoped stacks' and crystalline oxides' values were calculated beforehand in the DFT code, with the same PAW files. A threshold shift is the vacuum step of a blank, which is the same stack with a layer of HfO₂, less this stack's.", "check_against_measurements": "This method missed its check: for six elements, differences between mean shifts were 0.32 V off, where 0.25 was allowed and predicting no change gives 0.44. That supports a large change's direction, and not its size. The other quantities are unchecked. No measured shift was compared for Hg. No measured shift was compared for Zr.", "limits": "There is no silicon channel, gate metal or fixed charge, and the layer was put at the interface by hand. The potentials have no explicit long-range electrostatics. PET-MAD's energies favour large dipoles more than r²SCAN's do, so it probably exaggerates differences between layers. The slab's free faces can set its gap. The melt's height is fixed by an assumed volume for each oxide, which the added thickness mostly repeats.", "note": "This is one small glass. Its step scatters from glass to glass by 0.6 to 1.2 V, depending on the layer, so only the mean of many is a prediction. A state's shares are as the DFT code divides it among the atoms, and another division would give other shares.", "zero_of_the_shifts": "The blank only adds HfO₂ to HfO₂, which should shift nothing, yet its vacuum step lies 0.26 ± 0.05 V from that of the stack with no layer, for an unknown cause. So the zero of these shifts is unsure by about that much, and those from the blank were mostly more negative than the measured ones.", "threshold_shift_of_all_cells_V": {"mean": -0.465, "standard_error": 0.078, "cells": 104, "mean_from_the_stack_with_no_layer": -0.166}, "r2SCAN": {"vacuum_step_hafnia_less_silica_eV": -0.942, "slab_gap_eV": 2.842, "highest_filled_state_shares": {"O": 0.96, "Si": 0.0, "Hf": 0.04, "Hg": 0.0, "Zr": 0.0}, "lowest_empty_state_shares": {"O": 0.46, "Si": 0.0, "Hf": 0.02, "Hg": 0.45, "Zr": 0.07}, "threshold_shift_V": -0.88, "largest_force_left_eV_per_angstrom": 0.028, "dopants": {"Hg": {"effective_coordination_number": 2.07, "oxygen_bond_angstrom": 2.053, "share_of_its_oxygens_on_Si": 0.25, "share_of_its_oxygens_on_Hf": 0.5}, "Zr": {"effective_coordination_number": 5.11, "oxygen_bond_angstrom": 2.082, "share_of_its_oxygens_on_Si": 0.16, "share_of_its_oxygens_on_Hf": 0.76}}, "Si_O_Si_bridges": 45, "oxygens_on_one_Si": 6, "O_O_bonds": 0}, "structure_from_the_learned_potentials": {"cell_angstrom": [10.5, 10.5, 29.0], "elements": "O O Si O O O O O O Si Si Si Si O O Si O Si O O O Si Si O O Si O O Si O O O O Si O Si Si O O Si O O O O O O O O Si O O O Si O O O O Si Si Si Si O Si Si O O O O O Si O O Hf O O Hf O Hf Hf O O O Hf Hf O O Hf O Hf O Hf O O O Hf O Hf O O O O O Hf O O O O O O O O O O O O O O O O Hf O O Hf Hf O O O Hf O O Hf Hf O O O Hf O O Hf Hf O Hf Hf Hf O O Hg Zr Zr O O Zr O Zr O O Zr O O O O O Zr O Hg O", "tags": "1100100101001000111011101110101010011110011010010110010101100001001110102121212121212111222222121111122122221112111121111112112222112222122121221111111111111111111111", "positions_angstrom": [[9.587, 2.264, 12.602], [4.527, 8.531, 9.827], [0.344, 5.976, 6.116], [9.718, 9.804, 5.304], [2.843, 2.395, 9.141], [4.152, 6.838, 7.803], [7.251, 0.693, 5.189], [9.322, 4.416, 10.992], [0.529, 8.757, 7.423], [6.926, 9.923, 12.574], [0.458, 9.596, 8.795], [3.5, 6.407, 6.376], [5.208, 5.082, 11.52], [6.832, 5.11, 6.666], [0.654, 3.058, 7.847], [5.507, 4.121, 6.534], [6.938, 10.452, 9.637], [9.421, 8.506, 11.153], [7.911, 5.632, 9.036], [6.113, 8.684, 7.808], [2.979, 2.624, 13.179], [4.362, 3.071, 9.349], [8.238, 5.554, 10.618], [4.323, 5.068, 5.919], [0.362, 8.682, 11.931], [1.777, 9.339, 11.416], [4.962, 4.356, 12.929], [5.189, 3.599, 8.042], [1.204, 2.085, 8.991], [5.562, 2.706, 5.662], [6.821, 5.181, 11.318], [8.28, 10.356, 7.392], [7.125, 10.289, 14.142], [6.818, 10.139, 8.075], [4.544, 0.043, 5.272], [2.595, 1.045, 13.271], [4.05, 3.561, 14.006], [6.586, 0.881, 11.985], [9.643, 9.134, 9.663], [5.759, 1.071, 5.826], [3.595, 9.379, 7.423], [4.671, 6.588, 11.635], [5.382, 2.02, 10.034], [9.48, 6.137, 7.045], [3.984, 0.379, 13.751], [8.721, 3.647, 7.396], [3.735, 7.748, 5.414], [1.715, 9.275, 9.793], [0.486, 8.895, 5.789], [0.388, 2.399, 10.352], [8.882, 6.975, 11.091], [1.92, 6.02, 6.593], [4.563, 8.34, 8.227], [8.143, 2.21, 10.325], [1.916, 9.595, 5.344], [4.332, 4.344, 10.364], [0.292, 7.362, 5.219], [4.518, 8.16, 11.399], [6.778, 1.345, 10.463], [8.717, 0.44, 5.92], [3.476, 9.358, 5.794], [0.119, 4.393, 5.637], [10.071, 3.192, 6.631], [9.483, 2.794, 11.088], [9.642, 1.796, 5.919], [0.574, 0.648, 8.419], [3.043, 8.505, 11.975], [2.028, 0.377, 11.89], [5.151, 2.78, 14.964], [8.234, 5.179, 7.533], [8.325, 9.328, 12.008], [5.866, 0.78, 7.422], [6.561, 5.75, 22.285], [9.946, 5.34, 20.144], [4.812, 6.863, 21.994], [4.841, 4.08, 19.729], [6.56, 4.377, 23.757], [3.168, 1.689, 18.397], [1.314, 3.086, 23.385], [6.512, 8.162, 19.77], [3.063, 4.377, 23.756], [6.523, 0.136, 20.207], [8.313, 8.336, 23.381], [1.376, 9.547, 19.693], [1.315, 9.591, 21.798], [10.146, 1.224, 16.273], [8.301, 4.107, 19.604], [8.162, 2.59, 18.021], [3.061, 5.75, 22.282], [3.062, 9.627, 23.757], [10.062, 0.503, 22.281], [10.062, 4.379, 23.758], [3.062, 1.936, 23.811], [6.562, 7.186, 23.81], [10.369, 7.424, 17.688], [1.314, 4.341, 21.801], [10.032, 2.346, 14.544], [10.178, 2.939, 19.462], [4.974, 2.782, 18.086], [6.603, 2.918, 20.012], [1.192, 5.857, 18.276], [8.31, 4.341, 21.802], [8.313, 3.086, 23.384], [1.316, 0.55, 18.184], [10.062, 1.938, 23.809], [3.061, 7.186, 23.807], [4.812, 1.614, 21.994], [10.062, 7.189, 23.809], [4.718, 7.967, 17.927], [10.069, 0.223, 20.104], [1.64, 8.497, 17.898], [8.311, 9.591, 21.797], [10.242, 8.968, 16.276], [6.58, 1.376, 16.491], [4.805, 0.244, 18.22], [3.077, 0.323, 20.094], [8.312, 6.865, 21.993], [3.058, 3.029, 19.914], [6.645, 5.496, 20.114], [6.541, 1.376, 18.614], [3.084, 8.274, 19.985], [8.232, 0.012, 18.278], [9.811, 1.337, 18.281], [6.562, 0.5, 22.284], [1.878, 3.419, 17.701], [3.116, 1.121, 16.396], [10.062, 9.629, 23.75], [1.313, 8.336, 23.381], [4.812, 9.588, 21.8], [1.314, 1.618, 21.994], [8.356, 9.12, 19.711], [1.246, 4.274, 19.641], [4.813, 4.339, 21.799], [6.563, 1.936, 23.81], [6.563, 9.627, 23.756], [4.813, 8.334, 23.383], [2.985, 5.52, 20.17], [8.312, 1.617, 21.993], [3.062, 0.5, 22.285], [3.046, 6.807, 18.565], [1.312, 6.866, 21.992], [4.812, 9.352, 19.693], [10.061, 5.751, 22.285], [4.813, 3.085, 23.383], [6.226, 6.406, 15.961], [2.903, 6.523, 16.518], [8.563, 9.557, 15.319], [4.47, 7.707, 15.862], [1.68, 4.818, 16.215], [3.244, 4.564, 14.957], [0.637, 3.823, 14.85], [1.536, 10.252, 16.138], [5.65, 9.237, 15.846], [6.484, 6.632, 18.321], [5.711, 8.886, 12.234], [8.346, 7.63, 18.056], [6.792, 3.342, 16.274], [1.305, 0.844, 14.315], [10.28, 6.053, 16.145], [7.522, 4.892, 17.796], [4.707, 5.504, 18.327], [8.299, 3.32, 15.108], [4.898, 0.533, 15.523], [10.225, 8.246, 19.629], [8.284, 6.158, 15.587], [2.977, 9.07, 15.495]]}, "structure_after_r2SCAN": {"cell_angstrom": [10.5, 10.5, 29.0], "elements": "O O Si O O O O O O Si Si Si Si O O Si O Si O O O Si Si O O Si O O Si O O O O Si O Si Si O O Si O O O O O O O O Si O O O Si O O O O Si Si Si Si O Si Si O O O O O Si O O Hf O O Hf O Hf Hf O O O Hf Hf O O Hf O Hf O Hf O O O Hf O Hf O O O O O Hf O O O O O O O O O O O O O O O O Hf O O Hf Hf O O O Hf O O Hf Hf O O O Hf O O Hf Hf O Hf Hf Hf O O Hg Zr Zr O O Zr O Zr O O Zr O O O O O Zr O Hg O", "tags": "1100100101001000111011101110101010011110011010010110010101100001001110102121212121212111222222121111122122221112111121111112112222112222122121221111111111111111111111", "positions_angstrom": [[9.49, 2.16, 12.549], [4.504, 8.478, 9.826], [0.344, 5.976, 6.116], [9.718, 9.804, 5.304], [2.831, 2.385, 9.13], [4.152, 6.838, 7.803], [7.251, 0.693, 5.189], [9.264, 4.394, 11.026], [0.529, 8.757, 7.423], [6.868, 9.875, 12.564], [0.458, 9.596, 8.795], [3.5, 6.407, 6.376], [5.142, 5.016, 11.555], [6.832, 5.11, 6.666], [0.654, 3.058, 7.847], [5.507, 4.121, 6.534], [6.924, 10.431, 9.64], [9.364, 8.478, 11.138], [7.887, 5.59, 9.042], [6.113, 8.684, 7.808], [2.863, 2.465, 13.141], [4.35, 3.053, 9.339], [8.17, 5.516, 10.632], [4.323, 5.068, 5.919], [0.316, 8.571, 11.9], [1.721, 9.241, 11.386], [4.836, 4.253, 12.941], [5.189, 3.599, 8.042], [1.192, 2.087, 8.996], [5.562, 2.706, 5.662], [6.756, 5.112, 11.332], [8.28, 10.356, 7.392], [6.958, 10.159, 14.154], [6.818, 10.139, 8.075], [4.544, 0.043, 5.272], [2.441, 0.9, 13.25], [3.922, 3.392, 13.987], [6.573, 0.853, 11.99], [9.629, 9.141, 9.663], [5.759, 1.071, 5.826], [3.595, 9.379, 7.423], [4.63, 6.531, 11.685], [5.355, 1.992, 10.028], [9.48, 6.137, 7.045], [3.797, 0.178, 13.732], [8.721, 3.647, 7.396], [3.735, 7.748, 5.414], [1.701, 9.196, 9.764], [0.486, 8.895, 5.789], [0.348, 2.41, 10.338], [8.776, 6.963, 11.075], [1.92, 6.02, 6.593], [4.563, 8.34, 8.227], [8.096, 2.203, 10.285], [1.916, 9.595, 5.344], [4.294, 4.314, 10.362], [0.292, 7.362, 5.219], [4.475, 8.096, 11.393], [6.75, 1.322, 10.464], [8.717, 0.44, 5.92], [3.476, 9.358, 5.794], [0.119, 4.393, 5.637], [10.071, 3.192, 6.631], [9.431, 2.767, 11.067], [9.642, 1.796, 5.919], [0.574, 0.648, 8.419], [2.992, 8.429, 11.951], [1.912, 0.289, 11.833], [4.99, 2.56, 14.924], [8.234, 5.179, 7.533], [8.299, 9.317, 12.024], [5.866, 0.78, 7.422], [6.278, 5.372, 22.251], [9.663, 4.985, 20.102], [4.529, 6.485, 21.96], [4.566, 3.747, 19.692], [6.276, 3.999, 23.723], [2.902, 1.36, 18.367], [1.03, 2.708, 23.351], [6.23, 7.81, 19.74], [2.779, 3.999, 23.722], [6.254, -0.225, 20.169], [8.029, 7.958, 23.347], [1.107, 9.21, 19.66], [1.031, 9.214, 21.764], [9.905, 0.943, 16.209], [8.034, 3.758, 19.577], [7.904, 2.251, 18.012], [2.777, 5.372, 22.248], [2.778, 9.249, 23.723], [9.779, 0.125, 22.247], [9.778, 4.002, 23.724], [2.779, 1.558, 23.778], [6.279, 6.808, 23.776], [10.116, 7.11, 17.662], [1.03, 3.963, 21.767], [9.818, 2.115, 14.507], [9.931, 2.59, 19.403], [4.706, 2.456, 18.07], [6.331, 2.565, 19.991], [0.925, 5.519, 18.236], [8.027, 3.963, 21.768], [8.029, 2.708, 23.35], [1.059, 0.216, 18.127], [9.779, 1.56, 23.775], [2.778, 6.808, 23.773], [4.529, 1.237, 21.96], [9.779, 6.811, 23.775], [4.453, 7.656, 17.884], [9.794, -0.116, 20.059], [1.391, 8.142, 17.914], [8.027, 9.213, 21.763], [10.0, 8.714, 16.32], [6.333, 1.069, 16.477], [4.544, -0.09, 18.174], [2.806, -0.026, 20.053], [8.028, 6.488, 21.959], [2.781, 2.679, 19.888], [6.368, 5.139, 20.076], [6.274, 1.042, 18.596], [2.824, 7.931, 19.983], [7.963, -0.328, 18.231], [9.555, 0.992, 18.233], [6.278, 0.122, 22.25], [1.64, 3.11, 17.663], [2.882, 0.841, 16.356], [9.778, 9.251, 23.716], [1.03, 7.958, 23.347], [4.528, 9.21, 21.766], [1.03, 1.24, 21.96], [8.074, 8.774, 19.669], [0.981, 3.931, 19.596], [4.53, 3.961, 21.765], [6.279, 1.558, 23.776], [6.279, 9.249, 23.722], [4.529, 7.956, 23.349], [2.709, 5.168, 20.132], [8.028, 1.239, 21.959], [2.778, 0.123, 22.251], [2.774, 6.494, 18.548], [1.028, 6.488, 21.958], [4.539, 9.01, 19.652], [9.778, 5.374, 22.251], [4.53, 2.707, 23.349], [5.977, 6.122, 15.958], [2.624, 6.263, 16.497], [8.32, 9.344, 15.379], [4.209, 7.392, 15.819], [1.471, 4.536, 16.19], [3.083, 4.342, 14.964], [0.456, 3.552, 14.816], [1.302, 9.997, 16.053], [5.402, 8.921, 15.735], [6.208, 6.3, 18.292], [5.675, 8.844, 12.178], [8.079, 7.295, 18.042], [6.587, 3.037, 16.269], [1.133, 0.647, 14.26], [10.021, 5.783, 16.09], [7.25, 4.554, 17.757], [4.431, 5.186, 18.3], [8.103, 3.067, 15.106], [4.682, 0.238, 15.514], [9.95, 7.917, 19.602], [8.024, 5.893, 15.595], [2.725, 8.788, 15.455]]}, "run_times": ["melt and quench of 2 cells with the learned potential PET-MAD, 64 runs (166 atoms): 2,075 to 6,027 s each on 4 vCPUs (AMD EPYC, Intel Xeon).", "r²SCAN relaxation, 120 runs (166 atoms): 161 to 1,134 s each on 16 vCPUs (AMD EPYC, Intel Xeon).", "HSE06 single point, 3 runs (166 atoms): 475 to 554 s each on 16 vCPUs (AMD EPYC)."]}